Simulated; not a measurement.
{"material": "amorphous SiO₂/largely crystalline HfO₂ with an oxide layer of 50% Ge and 50% Lu", "family": "dipole layers between amorphous silica and largely crystalline hafnia", "design": {"dopant": "Ge", "codopant": "Lu", "share": 50}, "added_cations_1e14_per_cm2": {"Ge": 3.63, "Lu": 3.63}, "method": "Learned potentials made this structure. NEP89 quenched the two films, and PET-MAD relaxed them, and then, with every mass set to 25 u, melted the middle of the stack at 5000 K, held it at 3200 K for 4.5 ps, cooled it to 1400 K in 9 ps and then to 100 K, and relaxed it. r²SCAN at 500 eV (PAW, Γ point, dipole correction) then relaxed it for up to 12 steps, towards 0.12 eV/Å. Atoms tagged 0 stayed where the potentials put them, and those tagged 2 moved as one body. The undoped stacks' and crystalline oxides' values were calculated beforehand in the DFT code, with the same PAW files. A threshold shift is the vacuum step of a blank, which is the same stack with a layer of HfO₂, less this stack's.", "check_against_measurements": "This method missed its check: for six elements, differences between mean shifts were 0.32 V off, where 0.25 was allowed and predicting no change gives 0.44. That supports a large change's direction, and not its size. The other quantities are unchecked. No measured shift was compared for Ge. No measured shift was compared for Lu.", "limits": "There is no silicon channel, gate metal or fixed charge, and the layer was put at the interface by hand. The potentials have no explicit long-range electrostatics. PET-MAD's energies favour large dipoles more than r²SCAN's do, so it probably exaggerates differences between layers. The slab's free faces can set its gap. The melt's height is fixed by an assumed volume for each oxide, which the added thickness mostly repeats.", "note": "This is one small glass. Its step scatters from glass to glass by 0.6 to 1.2 V, depending on the layer, so only the mean of many is a prediction. A state's shares are as the DFT code divides it among the atoms, and another division would give other shares.", "zero_of_the_shifts": "The blank only adds HfO₂ to HfO₂, which should shift nothing, yet its vacuum step lies 0.26 ± 0.05 V from that of the stack with no layer, for an unknown cause. So the zero of these shifts is unsure by about that much, and those from the blank were mostly more negative than the measured ones. This layer's mean shift is negative from the blank and positive from the stack with no layer, so the calculation doesn't show which way it moves a threshold.", "threshold_shift_of_all_cells_V": {"mean": -0.124, "standard_error": 0.075, "cells": 124, "mean_from_the_stack_with_no_layer": 0.142}, "r2SCAN": {"vacuum_step_hafnia_less_silica_eV": -1.869, "slab_gap_eV": 3.605, "highest_filled_state_shares": {"Si": 0.02, "O": 0.87, "Hf": 0.01, "Ge": 0.01, "Lu": 0.09}, "lowest_empty_state_shares": {"Si": 0.0, "O": 0.42, "Hf": 0.56, "Ge": 0.01, "Lu": 0.01}, "threshold_shift_V": -0.152, "largest_force_left_eV_per_angstrom": 0.111, "dopants": {"Ge": {"effective_coordination_number": 3.95, "oxygen_bond_angstrom": 1.743, "share_of_its_oxygens_on_Si": 0.44, "share_of_its_oxygens_on_Hf": 0.5}, "Lu": {"effective_coordination_number": 5.31, "oxygen_bond_angstrom": 2.196, "share_of_its_oxygens_on_Si": 0.3, "share_of_its_oxygens_on_Hf": 0.65}}, "Si_O_Si_bridges": 41, "oxygens_on_one_Si": 14, "O_O_bonds": 0}, "structure_from_the_learned_potentials": {"cell_angstrom": [10.5, 10.5, 29.0], "elements": "Si O O Si O O Si O O O O O O O O O O O Si Si O Si O O O O Si Si O O Si O O Si Si O Si O Si Si O O O O Si Si O O O O O O O Si Si O O O Si Si Si O O Si O O O Si O O O Si O Hf Hf O Hf O O O Hf O O Hf O O O O O O Hf Hf Hf O O O O Hf O Hf Hf O O Hf Hf O O Hf O Hf Hf O Hf O Hf O Hf O O O O O Hf O O Hf O O O Hf O O O O O O O O O O O Hf O Hf Ge Ge O O O O O Ge O O O Lu O O O Lu Lu Lu O O O Ge", "tags": "1101100101110010011011110110010001000101000001111001001000110110100010101112221221122122211212112222111212211222211211112211221211212112212211121111111111111111111111", "positions_angstrom": [[2.791, 9.486, 10.892], [3.71, 6.662, 9.755], [6.627, 9.704, 5.396], [2.857, 0.678, 13.311], [5.171, 6.308, 11.977], [6.718, 4.893, 7.59], [4.509, 2.993, 8.303], [5.885, 2.931, 9.16], [7.6, 8.615, 7.688], [1.689, 10.438, 14.15], [9.758, 4.42, 9.679], [7.428, 9.96, 10.157], [5.556, 5.339, 5.252], [1.045, 4.351, 5.913], [3.982, 9.811, 9.831], [8.348, 3.036, 8.253], [1.243, 9.675, 5.527], [7.4, 4.829, 10.174], [0.876, 6.015, 11.156], [0.204, 8.68, 6.303], [2.643, 0.319, 11.78], [7.975, 10.319, 11.66], [9.771, 5.919, 14.545], [0.911, 6.961, 9.848], [4.457, 6.346, 7.372], [8.218, 1.42, 11.553], [4.773, 7.341, 10.775], [7.862, 9.688, 6.472], [9.864, 2.401, 6.216], [3.567, 4.262, 14.975], [4.021, 10.445, 8.412], [7.293, 3.114, 5.805], [2.915, 6.08, 5.279], [0.587, 3.519, 9.798], [3.371, 5.82, 8.435], [4.822, 3.277, 6.723], [7.117, 3.914, 8.833], [2.733, 2.262, 13.548], [1.555, 5.878, 6.169], [8.838, 4.863, 10.933], [3.652, 4.265, 8.852], [3.831, 10.454, 5.292], [1.917, 5.953, 7.75], [3.85, 1.557, 8.502], [6.113, 4.17, 6.251], [1.493, 9.408, 15.361], [6.17, 7.758, 9.932], [9.715, 6.126, 11.499], [6.681, 10.138, 12.678], [1.891, 1.73, 6.145], [5.171, 9.845, 7.431], [8.622, 0.899, 16.106], [8.015, 0.734, 6.961], [0.844, 2.901, 6.649], [2.657, 2.969, 15.014], [9.223, 9.119, 5.795], [2.683, 10.059, 7.577], [0.941, 3.118, 8.263], [0.216, 8.365, 9.434], [7.528, 8.563, 9.348], [2.395, 0.167, 6.09], [1.508, 4.578, 10.675], [9.286, 9.581, 12.182], [8.362, 2.306, 6.782], [1.282, 9.312, 10.288], [4.749, 7.971, 5.373], [0.517, 7.113, 5.911], [4.431, 6.442, 5.758], [9.104, 8.121, 9.7], [0.293, 8.938, 7.91], [0.318, 2.252, 10.798], [5.069, 9.499, 5.832], [7.681, 7.341, 12.629], [0.856, 1.95, 19.558], [10.359, 2.034, 15.663], [3.606, 9.037, 21.928], [4.724, 7.289, 22.217], [6.089, 0.286, 23.689], [7.272, 6.615, 16.635], [3.605, 5.542, 21.929], [4.721, 0.288, 22.214], [5.052, 3.804, 19.999], [10.147, 3.576, 20.014], [7.387, 9.031, 23.318], [3.606, 2.04, 21.927], [10.084, 7.568, 20.079], [8.857, 5.535, 21.929], [6.133, 2.032, 21.731], [8.531, 0.282, 23.74], [5.553, 7.506, 14.669], [6.596, 8.427, 16.084], [2.139, 9.036, 23.322], [9.024, 3.733, 18.357], [3.282, 3.79, 23.741], [4.639, 6.043, 17.902], [5.164, 0.329, 20.068], [8.531, 3.78, 23.738], [4.721, 3.791, 22.215], [8.536, 7.284, 23.746], [7.384, 2.031, 23.315], [3.247, 7.614, 17.533], [3.684, 8.314, 11.603], [7.638, 2.21, 18.552], [2.136, 2.038, 23.317], [5.821, 5.69, 19.508], [0.84, 3.788, 23.691], [8.858, 9.031, 21.928], [1.081, 8.837, 19.669], [8.784, 3.255, 16.046], [9.975, 7.283, 22.22], [9.971, 3.783, 22.215], [0.887, 9.027, 21.738], [7.386, 5.532, 23.318], [0.112, 0.128, 19.836], [5.407, 8.869, 19.588], [3.288, 7.29, 23.748], [5.946, 2.103, 19.542], [6.865, 7.534, 19.44], [8.451, 8.72, 14.997], [2.778, 9.416, 16.362], [6.135, 9.03, 21.734], [6.094, 7.284, 23.691], [6.867, 2.061, 16.319], [8.343, 8.977, 17.59], [6.09, 3.786, 23.689], [2.136, 5.539, 23.321], [0.06, 2.337, 17.761], [0.883, 2.032, 21.733], [6.687, 5.22, 14.258], [3.522, 0.534, 17.576], [6.134, 5.534, 21.733], [1.384, 7.574, 18.156], [0.884, 5.532, 21.735], [2.664, 1.645, 18.933], [5.285, 1.504, 17.657], [3.282, 0.29, 23.739], [8.856, 2.031, 21.925], [10.087, 1.833, 13.717], [0.845, 7.283, 23.696], [0.84, 0.288, 23.69], [7.676, 5.027, 19.203], [8.309, 5.199, 15.578], [5.164, 8.83, 17.563], [9.972, 0.282, 22.216], [9.118, 9.739, 16.242], [9.612, 2.262, 12.11], [2.794, 1.78, 16.137], [3.06, 6.69, 15.852], [0.834, 8.056, 14.862], [6.439, 3.961, 16.634], [0.328, 10.262, 16.254], [6.305, 6.624, 13.26], [4.446, 7.254, 20.147], [4.25, 0.098, 13.851], [3.074, 9.389, 18.991], [8.724, 6.987, 18.54], [8.921, 3.875, 12.211], [1.417, 6.487, 12.592], [9.518, 5.372, 17.342], [9.617, 7.778, 13.223], [5.053, 5.406, 15.845], [1.484, 5.893, 14.646], [6.263, 10.398, 15.623], [6.281, 2.136, 14.401], [1.142, 3.604, 15.23], [5.93, 0.487, 13.97]]}, "structure_after_r2SCAN": {"cell_angstrom": [10.5, 10.5, 29.0], "elements": "Si O O Si O O Si O O O O O O O O O O O Si Si O Si O O O O Si Si O O Si O O Si Si O Si O Si Si O O O O Si Si O O O O O O O Si Si O O O Si Si Si O O Si O O O Si O O O Si O Hf Hf O Hf O O O Hf O O Hf O O O O O O Hf Hf Hf O O O O Hf O Hf Hf O O Hf Hf O O Hf O Hf Hf O Hf O Hf O Hf O O O O O Hf O O Hf O O O Hf O O O O O O O O O O O Hf O Hf Ge Ge O O O O O Ge O O O Lu O O O Lu Lu Lu O O O Ge", "tags": "1101100101110010011011110110010001000101000001111001001000110110100010101112221221122122211212112222111212211222211211112211221211212112212211121111111111111111111111", "positions_angstrom": [[2.804, 9.522, 10.872], [3.67, 6.707, 9.733], [6.627, 9.704, 5.396], [2.828, 0.75, 13.201], [5.106, 6.3, 11.91], [6.718, 4.893, 7.59], [4.509, 2.993, 8.303], [5.885, 2.932, 9.156], [7.6, 8.615, 7.688], [1.739, 10.251, 13.862], [9.751, 4.403, 9.683], [7.374, 10.029, 10.086], [5.556, 5.339, 5.252], [1.045, 4.351, 5.913], [3.997, 9.729, 9.787], [8.348, 3.036, 8.253], [1.243, 9.675, 5.527], [7.391, 4.819, 10.18], [0.829, 6.041, 11.134], [0.204, 8.68, 6.303], [2.781, 0.437, 11.644], [7.901, 10.419, 11.584], [9.568, 5.987, 14.446], [0.882, 6.998, 9.841], [4.457, 6.346, 7.372], [8.195, 1.51, 11.487], [4.737, 7.383, 10.743], [7.862, 9.688, 6.472], [9.864, 2.401, 6.216], [3.807, 3.755, 15.306], [4.021, 10.445, 8.412], [7.293, 3.114, 5.805], [2.915, 6.08, 5.279], [0.591, 3.52, 9.798], [3.371, 5.82, 8.435], [4.822, 3.277, 6.723], [7.117, 3.914, 8.833], [2.506, 2.299, 13.502], [1.555, 5.878, 6.169], [8.827, 4.854, 10.928], [3.652, 4.265, 8.852], [3.831, 10.454, 5.292], [1.917, 5.953, 7.75], [3.85, 1.557, 8.502], [6.113, 4.17, 6.251], [1.428, 9.431, 15.196], [6.152, 7.792, 9.927], [9.659, 6.161, 11.452], [6.582, 10.25, 12.573], [1.891, 1.73, 6.145], [5.171, 9.845, 7.431], [8.595, 0.959, 16.111], [8.015, 0.734, 6.961], [0.844, 2.901, 6.649], [2.528, 2.909, 15.016], [9.223, 9.119, 5.795], [2.683, 10.059, 7.577], [0.941, 3.118, 8.263], [0.202, 8.411, 9.443], [7.508, 8.598, 9.341], [2.395, 0.167, 6.09], [1.489, 4.614, 10.66], [9.195, 9.672, 12.132], [8.362, 2.306, 6.782], [1.274, 9.353, 10.313], [4.749, 7.971, 5.373], [0.517, 7.113, 5.911], [4.431, 6.442, 5.758], [9.089, 8.195, 9.723], [0.293, 8.938, 7.91], [0.337, 2.258, 10.807], [5.069, 9.499, 5.832], [7.562, 7.398, 12.567], [0.794, 2.051, 19.485], [10.357, 2.068, 15.661], [3.509, 9.122, 21.833], [4.626, 7.373, 22.122], [5.991, 0.37, 23.594], [7.202, 6.712, 16.556], [3.508, 5.627, 21.834], [4.624, 0.372, 22.119], [4.935, 3.899, 19.917], [10.04, 3.651, 19.942], [7.29, 9.116, 23.223], [3.509, 2.124, 21.832], [9.992, 7.657, 19.993], [8.759, 5.619, 21.834], [6.036, 2.116, 21.636], [8.434, 0.366, 23.645], [5.435, 7.576, 14.581], [6.491, 8.49, 15.96], [2.041, 9.12, 23.227], [8.906, 3.781, 18.287], [3.185, 3.874, 23.646], [4.583, 6.102, 17.824], [5.058, 0.395, 19.976], [8.434, 3.864, 23.644], [4.624, 3.875, 22.12], [8.439, 7.368, 23.651], [7.286, 2.115, 23.22], [3.158, 7.621, 17.402], [3.663, 8.347, 11.623], [7.493, 2.254, 18.511], [2.038, 2.122, 23.222], [5.747, 5.764, 19.433], [0.742, 3.873, 23.596], [8.761, 9.116, 21.833], [0.994, 8.906, 19.583], [8.737, 3.295, 16.0], [9.878, 7.368, 22.125], [9.874, 3.867, 22.12], [0.79, 9.111, 21.642], [7.289, 5.617, 23.223], [0.067, 0.221, 19.746], [5.362, 8.94, 19.48], [3.19, 7.375, 23.653], [5.756, 2.177, 19.401], [6.805, 7.612, 19.363], [8.339, 8.811, 14.89], [2.699, 9.381, 16.211], [6.037, 9.114, 21.638], [5.997, 7.368, 23.596], [6.838, 2.112, 16.264], [8.385, 9.026, 17.522], [5.992, 3.871, 23.594], [2.038, 5.623, 23.226], [-0.037, 2.406, 17.728], [0.786, 2.116, 21.638], [6.562, 5.261, 14.213], [3.364, 0.563, 17.463], [6.037, 5.618, 21.638], [1.352, 7.564, 18.128], [0.787, 5.616, 21.64], [2.596, 1.753, 18.812], [5.117, 1.578, 17.509], [3.185, 0.374, 23.644], [8.758, 2.115, 21.83], [10.095, 1.814, 13.71], [0.747, 7.367, 23.601], [0.743, 0.372, 23.595], [7.592, 5.104, 19.135], [8.178, 5.221, 15.543], [5.076, 8.878, 17.461], [9.875, 0.367, 22.12], [9.064, 9.789, 16.134], [9.619, 2.263, 12.108], [2.258, 1.633, 16.039], [2.944, 6.538, 15.794], [0.671, 8.08, 14.842], [6.457, 4.041, 16.629], [0.271, 10.334, 16.035], [6.201, 6.656, 13.205], [4.365, 7.358, 20.046], [4.226, 0.386, 13.889], [2.936, 9.503, 18.833], [8.65, 7.041, 18.441], [8.969, 3.896, 12.221], [1.34, 6.52, 12.576], [9.442, 5.414, 17.271], [9.49, 7.841, 13.129], [4.949, 5.371, 15.808], [1.217, 5.961, 14.622], [6.231, 10.489, 15.543], [6.435, 2.237, 14.31], [1.12, 3.749, 15.184], [5.936, 0.63, 13.894]]}, "run_times": ["melt and quench of 2 cells with the learned potential PET-MAD, 64 runs (166 atoms): 2,081 to 5,269 s each on 4 vCPUs (AMD EPYC, Intel Xeon).", "r²SCAN relaxation, 128 runs (166 atoms): 111 to 739 s each on 16 vCPUs (AMD EPYC, Intel Xeon).", "HSE06 single point, 4 runs (166 atoms): 415 to 2,049 s each on 16 vCPUs (AMD EPYC, Intel Xeon)."]}